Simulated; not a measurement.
{"film": "amorphous In–Ga–Zn oxide (In:Ga:Zn = 2:3:1)", "defect": "one added H", "series": "Added H atoms in amorphous In–Ga–Zn oxide (In:Ga:Zn = 2:3:1), from site to site", "method": "Plane-wave PAW DFT in our DFT code, at the one k-point (¼, ¼, ¼) and at the film's own fixed lattice. r²SCAN found the structures, with the middle of a smooth cutoff at 330 eV in the searches and then at 540 eV. HSE06, DD-PBE0 and HISS are single points at those structures, at 510 eV. DD-PBE0 has 1/ε∞ = 0.282 of exact exchange, by the film's calculated ε∞, and HISS is a double range-separated hybrid. An even number of electrons was relaxed without spin, and then tested for a lower magnetic state in r²SCAN, but in the hybrids only at saddles with a narrow gap. \"HSE06, relaxed\" is no single point, but has each structure converged again in HSE06. At each charge DFT relaxed starting structures about the site, and for a full shell that stayed there a learned potential proposed more. The lowest form at the site was taken, which needn't be the lowest in the cell. Where hops were searched, it then settled, step by step, into any lower minimum that it reaches with its electrons kept, either over less than 0.2 eV or, if that minimum is no hop away, by a way no higher than its lowest hop. Values are for the settled form unless they say otherwise. H was searched throughout one sphere, of radius 3.5 Å about an O, so its forms lie at different places. At +1 it's a hydroxyl. At −1 it was searched as H⁻ on metal, and separately as a hydroxyl beside two electrons that metals trap within 4.2 Å of the H, and a level takes the lower of those in each method unless it says otherwise. That second search mostly began by drawing two metals together as the O between them made way. It had no learned potential, hops or settling, so how fast its form arises is unknown, and charge 0 wasn't started from it. A formation energy has the Fermi level at the conduction edge, counts O from ½O₂ and H from ½H₂ at rest, and has Kumagai and Oba's correction for a charge's images. A level (q/q′) is the Fermi level at which those charges tie. Levels are counted from the same method's conduction edge in the perfect cell, with its atoms at rest, so a negative one is in the gap and a positive one in the band. That edge is at Γ, from a 2×2×2 mesh. Electrons that spread over more than a quarter of the atoms are the band's, and give no value. Atoms' shares and charges, lengths and harmonic wavenumbers are r²SCAN's. A free energy adds the ideal gas and three modes for each atom that comes or goes, and no other change in the film's vibrations or edges. To see whether the glass itself had relaxed, each full shell's form was undone, with any missing O put back in the best of up to 25 holes. A form one hop away wasn't, and may include such a gain. It's the end of one of the lowest few hops, and others may end lower. In, Ga and Zn count as bonded to O within 2.65, 2.35 and 2.5 Å, and to H within 2.45, 2.2 and 2.25. A bond to O is broken or made if it passes that by 0.15 Å on both sides. Coordinates are in Å from the O, the vacant site, the H or the middle of two H.", "film's_making": "The film is modelled by 8 cubic, periodic and stoichiometric cells of 174 atoms, with no surface and no hydrogen of their own. A learned potential cooled each from a melt, at 10 K/ps from 1,900 to 700 K, at no pressure. r²SCAN relaxed the cells to zero pressure, though a cube keeps a shear stress of about 1 GPa, and aged them: it put a vacancy (neutral, and +2) or a proton at each O, or a hydride beside each metal atom, relaxed, undid that and relaxed again, and kept any form that was over 0.04 eV lower with no O–O or metal–metal bond. A wider search can still find lower ones. A sputtered or ALD film isn't made so, and its structure may differ.", "known_errors": "At 34 sites r²SCAN's search was repeated with twice the effort and another seed. Of their 60 forms, 49 kept their energy within 0.05 eV. Seven came out lower, by up to 0.4 eV (about 30% of r²SCAN's gap), and four higher, by up to 0.75. Forms in five compositions were relaxed again in cells eight times as large, in r²SCAN at the lower cutoff and with no new search. Some bare vacancies then gave their electrons to the band, and fell by 0.4 to 1.5 eV (30% of r²SCAN's gap or more), so the small cell can hold forms that a film wouldn't. They were all three neutral ones whose filled level lay within 0.3 eV of the conduction edge, three of 13 from there to 0.7, and seven of nine at +1 within 0.6, but none of 13 deeper forms. With electrons kept at the defect, 39 levels moved by 0.05 eV (root mean square; 4% of that gap), and 81 formation energies by 0.06, but 20 others, in which more than five atoms move over 0.5 Å, by 0.18 (15%). At the same structures, 16 r²SCAN levels differed in VASP by 0.04 eV, and 40 formation energies by 0.07 (root mean squares; 3 and 5% of the gap). From each method's conduction edge, 29 levels lay on average 0.57 eV higher in r²SCAN than in the RPA with G₀W₀'s edge, and 0.40 higher in HSE06 (19 and 14% of G₀W₀'s gap). DD-PBE0's and HISS's differed from the RPA's by 2 and 5% of it (root mean squares), though their gaps are 17% wider. Those tests were made before the hydroxyl was searched at −1. With about twice the starts its energy stayed within 0.05 eV at 17 of 24 sites, fell at six, by up to 0.3 eV (about 25% of r²SCAN's gap), and rose at one, by 0.4. A site then also starts from the whole cell's other minima, which lowered about one in eight, by a median of 0.3 eV and up to 1.2. Others may be missed by as much. In cells eight times as large, 20 forms with two electrons trapped beside one H were relaxed again too. Five of the nine whose filled level lay over r²SCAN's conduction edge or within 0.3 eV of it gave them to the band, but none of 11 deeper ones. With their electrons kept, their levels moved by 0.05 eV (root mean square; 3% of r²SCAN's gap). With the hydroxyl, 13 r²SCAN levels differed in VASP by 0.02 eV (2% of the gap), and 11 lay on average 0.57 eV over the RPA's, HSE06's 0.36 over, DD-PBE0's 0.04 under and HISS's 0.06 over (19, 12, 1 and 2% of G₀W₀'s gap). The correction for images puts its whole charge at the H, which by a model of two point charges lowers its level by about 0.02 eV.", "lab_check": "We found no measured thermodynamic level or formation energy of this defect in an amorphous film, so those and their trends with composition are unchecked. r²SCAN and HSE06 make H a shallow donor in crystalline ZnO, In₂O₃ and β-Ga₂O₃, as H or muonium is observed to be, while DD-PBE0 and HISS put its (+1/−1) level 0.3 eV under β-Ga₂O₃'s conduction edge. In dense amorphous InGaZnO₄ each method makes the lowest H⁺ stabler than the lowest H⁻ up to the conduction edge, in all eight cells, and in HSE06 no neutral atom was stable at any of 58 sites, as measured carriers and muons imply. A hydroxyl beside two trapped electrons, which was searched after that check, is stabler than the cell's lowest H⁺ at the edge in one of them in DD-PBE0 and HISS, and in none in r²SCAN or HSE06. With no bar set, H⁻'s filled level there (at the 50 or so sites where it stood out from the valence band) was on average 27% shallower in HSE06 than a measured state that grows with H but may be OH's, and 3 to 6% deeper in HISS and DD-PBE0. Five of hydrogen's harmonic wavenumbers in crystalline ZnO and In₂O₃ were 5.3% from measured ones in r²SCAN (root mean square, with the stretches' anharmonicity taken out), which just misses our bar of 5%. HSE06's gap of amorphous InGaZnO₄ is 21% under measured ones, and DD-PBE0's and HISS's are 8 to 9% over.", "cell": {"atoms": "In24 Ga36 Zn12 O102", "side_Å": 12.92, "film's_density_g/cm³": 5.81}, "site": "cell 8, site 164, an O that was chosen at random, apart from its cell's others", "cell's_gap_eV": {"r²SCAN": 1.4, "HSE06": 2.5, "DD-PBE0": 3.52, "HISS": 3.47, "HSE06, relaxed": 2.58}, "calculated_static_permittivity_in_the_correction": 12.9, "charges": [{"charge": "+1", "starting_structures": "60, of which 9 went to another place or bonding", "hydrogen_is": "a hydroxyl", "hydrogen": [{"nearest_O_Å": 1.023, "next_O_Å": 1.49, "between_those_O_Å": 2.51, "nearest_O's_metals": "Ga at 1.86 Å (4 O), In at 2.11 Å (6 O)", "Bader_charge_e": 0.63}], "from_the_chosen_site_Å": 2.76, "film's_change": {"furthest_move": "O by 0.92 Å", "move_over_0.5_Å": "1 O", "bonds_broken": "1 In–O, 1 Ga–O and 1 Zn–O", "bonds_made": "2 Zn–O"}, "atoms_within_3.5_Å_xyz": "H 0.00 0.00 0.00; O -0.33 0.71 -0.65; O 0.63 -1.02 0.89; Ga -0.79 -0.23 -2.19; In 0.72 2.49 -0.25; In -0.06 -0.30 2.67; O 1.84 1.65 1.36; In 2.67 -0.30 1.08; O 0.24 -1.68 -2.35; In 0.94 -2.72 -0.53; O -3.14 0.55 0.15; O -2.41 -1.05 -2.13; O -1.16 3.13 0.62; O 2.92 -1.86 -0.26", "H's_wavenumbers_cm⁻¹": [2564, 1356, 977], "formation_energy_eV": {"r²SCAN": -0.87, "HSE06": -0.69, "DD-PBE0": -0.27, "HISS": -0.3, "HSE06, relaxed": -0.65}, "of_which_the_images'_correction_in_r²SCAN_eV": 0.09, "to_add_for_a_free_energy_eV": {"for its H, against 0.05 bar of H₂": {"250 °C": 0.55}}}, {"charge": "0", "searched_without": "any start from the hydroxyl beside trapped electrons, which with one electron may be a form too, and the lowest", "starting_structures": "2, of which 1 trapped their charge elsewhere in the film and 1 gave electrons to the conduction band", "no_form": "r²SCAN found none here, and the hybrids weren't tried."}, {"charge": "−1", "searched_as": "H⁻ on metal", "starting_structures": "45, of which 4 went to another place or bonding and 11 gave electrons to the conduction band", "hydrogen_is": "H on metal", "hydrogen": [{"nearest_O_Å": 2.482, "its_metals": "Ga at 1.70 Å (4 O), In at 2.16 Å (5 O)", "Bader_charge_e": -0.47}], "from_the_chosen_site_Å": 0.37, "film's_change": {"furthest_move": "O by 2.53 Å", "move_over_0.5_Å": "3 O, 1 In and 1 Ga", "bonds_broken": "1 In–O", "bonds_made": "1 In–O and 1 Ga–O"}, "atoms_within_3.5_Å_xyz": "H 0.00 0.00 0.00; Ga -0.73 1.18 0.97; In 0.70 -1.40 -1.48; O -2.33 0.22 0.81; O 1.76 -1.71 0.40; O -0.01 2.44 -0.49; O 0.12 0.70 2.69; Ga 1.59 1.92 -1.26; O 2.54 1.24 0.22; Zn -2.48 -1.44 -0.14; O 1.65 0.49 -2.38; O -1.09 -2.54 -1.11; In 0.80 -1.35 2.59; O -0.78 -2.55 1.83; O -0.47 -0.75 -3.16; Ga 3.26 -0.52 0.50", "H's_wavenumbers_cm⁻¹": [1443, 829, 708], "highest_filled_Kohn–Sham_level_with_over_8%_on_H,_where_near_or_over_the_valence_edge_eV": {"r²SCAN": -1.6, "HSE06": -2.46, "DD-PBE0": -3.43, "HISS": -3.28, "HSE06, relaxed": -2.48}, "formation_energy_eV": {"r²SCAN": 0.86, "HSE06": 0.88, "DD-PBE0": 0.49, "HISS": 0.72, "HSE06, relaxed": 0.84}, "of_which_the_images'_correction_in_r²SCAN_eV": 0.09, "to_add_for_a_free_energy_eV": {"for its H, against 0.05 bar of H₂": {"100 °C": 0.3}}}, {"charge": "−1", "searched_as": "a hydroxyl beside two trapped electrons", "starting_structures": "97, of which 37 gave electrons to the conduction band, 17 went to another place or bonding and 2 trapped their charge elsewhere in the film", "hydrogen_is": "a hydroxyl", "hydrogen": [{"nearest_O_Å": 0.971, "next_O_Å": 2.47, "between_those_O_Å": 2.88, "nearest_O's_metals": "Ga at 2.18 Å (5 O), In at 2.21 Å (6 O), In at 2.45 Å (4 O)", "Bader_charge_e": 0.57}], "trapped_electrons": {"of_the_highest_filled_level": "In with 4 O has 21% (and gains 0.54 e), In with 4 O has 17% (and gains 0.48 e)", "closest_of_those_metals": "In–In at 2.75 Å, against 3.24 in the perfect film"}, "from_the_chosen_site_Å": 2.91, "film's_change": {"furthest_move": "O by 1.45 Å", "move_over_0.5_Å": "1 O", "bonds_broken": "1 In–O", "bonds_made": "1 Ga–O"}, "atoms_within_3.5_Å_xyz": "H 0.00 0.00 0.00; O 0.88 0.42 0.00; Ga 0.64 1.42 -1.92; O -1.00 0.58 -2.18; O -2.18 -0.46 1.21; In 2.31 -1.09 -0.75; O 0.72 -2.42 -1.00; Ga -0.97 -1.15 2.43; O -1.93 2.15 0.04; In 1.44 1.07 2.29; O 0.78 -1.66 2.32; O 1.60 -0.03 -2.55; O -0.58 0.80 2.85; Ga -2.54 1.12 -1.45; O 0.40 3.04 -0.98; Ga -2.63 -1.87 0.04; Zn -0.79 -1.24 -2.87; Zn 0.21 -3.45 0.49", "H's_wavenumbers_cm⁻¹": [3670, 783, 701], "trapped_electrons'_Kohn–Sham_level_eV": {"r²SCAN": -0.41, "HSE06": -0.99, "DD-PBE0": -1.87, "HISS": -1.48, "HSE06, relaxed": -1.08}, "formation_energy_eV": {"r²SCAN": 0.51, "HSE06": 0.25, "DD-PBE0": -0.16, "HISS": 0.02, "HSE06, relaxed": 0.23}, "of_which_the_images'_correction_in_r²SCAN_eV": 0.08, "to_add_for_a_free_energy_eV": {"for its H, against 0.05 bar of H₂": {"100 °C": 0.43}}, "relaxed_at_+1,_in_r²SCAN_at_the_lower_cutoff": {"over_the_form_given_at_+1_eV": 0.0, "film's_furthest_atom_from_its_first_place_Å": 0.91}}], "level_(+1/−1)_from_the_conduction_edge_eV": {"r²SCAN": 0.69, "HSE06": 0.47, "DD-PBE0": 0.05, "HISS": 0.16, "HSE06, relaxed": 0.44}, "that_level_with_each_form_at_−1_eV": {"searched as H⁻ on metal": {"r²SCAN": 0.86, "HSE06": 0.78, "DD-PBE0": 0.38, "HISS": 0.51, "HSE06, relaxed": 0.74}, "searched as a hydroxyl beside two trapped electrons": {"r²SCAN": 0.69, "HSE06": 0.47, "DD-PBE0": 0.05, "HISS": 0.16, "HSE06, relaxed": 0.44}}, "stable_charge_at_the_conduction_edge,_before_any_hop": {"r²SCAN": "+1", "HSE06": "+1", "DD-PBE0": "+1", "HISS": "+1", "HSE06, relaxed": "+1"}, "those_methods_agree_on_it": true, "notes": ["In the first form at −1, the film doesn't go back once the defect is undone, but in r²SCAN stays 0.16 eV over where it began."], "note_on_the_runs": "A run of rough relaxations has up to four, with the time of all and the steps of the longest.", "run_times": ["rough r²SCAN relaxations of a search, in our DFT code, 60 runs (174 to 175 atoms): 93 to 4,233 s each on 4 vCPUs (AMD EPYC, Intel Xeon).", "relaxations with a learned potential, and not DFT, 2 runs (175 atoms): 6 to 8 s each on one shared H100.", "r²SCAN relaxation and single point, in our DFT code, 5 runs (174 to 175 atoms): 181 to 654 s each on 8 vCPUs (AMD EPYC, Intel Xeon).", "single points in HSE06, DD-PBE0, HISS, with the search for lower states, in our DFT code, 4 runs (174 to 175 atoms): 42 to 59 s each on one H100.", "HSE06 relaxation and single point, in our DFT code, 4 runs (174 to 175 atoms): 24 to 37 s each on one H100.", "r²SCAN force constants by finite differences, in our DFT code, 3 runs (175 atoms): 605 to 668 s each on 8 vCPUs (AMD EPYC, Intel Xeon).", "the molecule H₂ in each method, in our DFT code (2 atoms): 59 s on one H200.", "single points in r²SCAN, HSE06, DD-PBE0, HISS, with the search for lower states, in our DFT code (174 atoms): 132 s on one H100.", "single points in HSE06, with the search for lower states, in our DFT code (174 atoms): 39 s on one H100."]}